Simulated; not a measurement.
{"material": "amorphous Hf₆₅Sc₃₅ oxynitride with 50% N", "nominal_atomic_percent": {"Hf": 26.42, "N": 29.67, "O": 29.67, "Sc": 14.23}, "how_its_cells_were_made": "The learned potential PET-MAD-S 1.6 cooled 6 melts of about 101 atoms (starting temperature 4400 to 4500 K) at 97 to 290 K/ps, with its pressure corrected to DFT's, to 45% of their starting temperature, and then to 300 K in a few ps. VASP, in r²SCAN+rVV10 without spin, then relaxed each glass's atoms and volume at 0 K. Springs kept the hot anions from pairing. So fast a quench leaves more disorder than a real glass has, and the composition may really crystallise or unmix.", "cell": "Number 3 of 6. One cell's values scatter about the glass's.", "atoms_in_the_cell": {"Hf": 25, "N": 29, "O": 29, "Sc": 15}, "structure": {"method": "A learned potential's quench, last relaxed in r²SCAN+rVV10 by our DFT code.", "cubic_cell_side_angstrom": 10.768, "positions_angstrom": {"Hf": [[2.0, 3.18, 6.08], [9.84, 4.59, 6.49], [3.15, 7.64, 1.63], [6.08, 7.37, 9.97], [4.35, 6.07, 4.85], [5.43, 3.96, 7.76], [9.83, 2.2, 4.08], [6.82, 0.65, 3.37], [3.57, 4.69, 0.24], [8.96, 4.78, 1.69], [4.71, 1.37, 6.11], [5.84, 2.51, 0.33], [5.3, 8.83, 3.59], [9.69, 9.8, 4.45], [6.76, 6.68, 6.82], [3.18, 2.19, 9.06], [2.06, 8.82, 4.3], [8.95, 10.48, 9.62], [3.77, 3.1, 3.0], [5.83, 10.48, 9.39], [0.63, 10.68, 7.17], [8.77, 1.85, 1.11], [0.52, 0.06, 1.47], [6.65, 9.65, 6.29], [0.76, 5.61, 9.38]], "N": [[3.46, 9.38, 2.85], [6.03, 7.86, 5.29], [10.08, 3.24, 2.24], [3.8, 2.93, 7.26], [5.11, 5.6, 6.68], [6.5, 9.74, 2.27], [0.53, 9.04, 5.81], [10.36, 1.27, 10.7], [1.52, 1.73, 7.7], [8.07, 5.44, 5.85], [4.45, 0.97, 10.31], [2.35, 4.33, 2.1], [1.82, 3.65, 9.95], [1.78, 7.22, 3.14], [9.07, 8.33, 3.14], [4.84, 10.57, 7.45], [4.93, 3.93, 1.49], [4.74, 3.58, 9.67], [7.69, 3.69, 0.44], [0.33, 3.63, 4.94], [2.61, 5.06, 5.18], [7.4, 0.92, 10.6], [6.35, 2.55, 6.54], [9.35, 0.51, 2.66], [2.06, 1.42, 1.82], [5.54, 10.68, 4.79], [4.49, 6.49, 0.26], [9.8, 6.1, 8.32], [4.69, 6.94, 2.94]], "O": [[6.75, 5.76, 8.84], [7.39, 9.06, 10.14], [10.36, 9.26, 8.53], [8.07, 0.21, 5.22], [2.15, 9.81, 8.31], [8.52, 8.45, 6.02], [2.02, 9.58, 0.64], [7.32, 6.85, 0.8], [10.65, 6.34, 5.59], [10.73, 0.79, 5.3], [3.18, 7.82, 5.82], [6.15, 8.27, 7.97], [1.83, 7.13, 8.41], [8.77, 2.96, 5.61], [0.59, 9.62, 3.12], [1.35, 6.99, 0.25], [5.13, 4.29, 4.09], [10.04, 9.23, 0.44], [5.11, 1.5, 2.32], [10.11, 5.03, 10.76], [4.59, 8.89, 9.8], [3.23, 2.05, 4.78], [9.1, 3.39, 8.17], [7.67, 2.52, 3.32], [7.61, 5.35, 3.17], [10.19, 6.02, 2.8], [1.05, 4.59, 7.48], [9.79, 0.87, 8.06], [7.5, 10.66, 8.01]], "Sc": [[10.04, 7.81, 7.09], [8.18, 1.66, 6.99], [8.81, 6.68, 4.28], [5.93, 5.68, 1.94], [8.03, 8.79, 1.42], [0.06, 2.45, 8.92], [7.06, 3.92, 4.77], [1.19, 8.7, 9.76], [1.76, 6.39, 6.46], [3.64, 0.2, 1.39], [1.06, 3.09, 1.11], [8.48, 4.87, 9.45], [0.06, 7.77, 2.03], [1.12, 5.14, 3.63], [3.78, 8.81, 7.8]]}}, "density": {"method": "The volume that VASP's r²SCAN+rVV10 gave after the learned potential's quench.", "known_error": "It was 4% from the measured density (root mean square) in 45 oxide glasses and dense films.", "g_per_cm3": 7.99}, "thermal_conductivity": {"method": "Calculated by the harmonic theory of Allen and Feldman, in r²SCAN+rVV10 without spin, by our plane-wave PAW DFT code. That relaxed the cell's atoms again at its volume, to 0.003 eV/Å, and found its force constants by perturbation theory, at 500 eV and Γ. They were interpolated to 4×4×4 wavevectors, with the long-ranged forces of the Born charges. A mode's diffusivity sums its couplings to the others by the heat flux, and we gave that sum's delta function a Gaussian's standard deviation of 1.2 meV, which is four spacings of the lower half of the modes. The modes have Bose–Einstein statistics, and the structure is frozen at every temperature. Anharmonicity, the long free paths of sound waves, any electrons' heat and a film's interfaces are left out.", "known_error": "It usually reads low, and it failed its check on films. For about 55 bulk oxide glasses at room temperature, it gave a median 0.8 of the measured value, and 0.65 to 1.1 for eight in ten. About a quarter of those were measured as diffusivities, which we multiplied by our own heat capacities. For 19 oxide and nitride films the median was 0.8 too, but that range was 0.5 to 1.6, and it predicted the changes between one laboratory's films no better than assuming none. In–Zn and In–Ga–Zn oxides read 0.45 to 0.75, and no oxide of Hf or Zr could be checked. Other temperatures are nearly unchecked, and the cold values can be much lower still, as Si₃N₄'s was at 100 K.", "at_300_k_w_per_m_k": 0.84, "along_x_y_and_z_at_300_k_w_per_m_k": [0.837, 0.841, 0.841], "by_temperature_w_per_m_k": {"100 K": 0.41, "150 K": 0.57, "200 K": 0.691, "250 K": 0.778, "300 K": 0.84, "400 K": 0.917, "500 K": 0.959, "600 K": 0.984}}, "dielectric_response": {"method": "Perturbation theory in r²SCAN+rVV10 by our DFT code, on a shifted 2×2×2 mesh, with the ions' part from the harmonic modes at Γ. One soft mode can dominate that part in a cell.", "known_error": "These weren't themselves checked against measurements. In 356 oxide cells both constants were a median 2% above those of a method in VASP, whose static constant erred by about 25% against measured oxides. That one was 1.6 to 1.8 times too high for five of nine films with much La or Zr, and only 0.4 to 0.6 of the four highest measured constants, those of Nb₂O₅, SrTa₂O₆, LaLuO₃ and a bismuth borate.", "electronic_dielectric_constant": 6.01, "static_dielectric_constant": 24.7, "mean_born_charges_e": {"Hf": 4.71, "N": -3.29, "O": -2.7, "Sc": 3.73}}, "notes_on_the_results": {"remarks": ["1 of the 6 melts showed Bragg peaks at first, and ended amorphous only when cooled again, faster."]}, "run_times": ["r²SCAN+rVV10 relaxation, perturbation theory with a field and Allen–Feldman sums in our DFT code (98 atoms): 780 s on 16 vCPUs (AMD EPYC)."]}